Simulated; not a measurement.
{"guest": "Ru", "face": "tetragonal WSi₂(112)", "about": "Ru in place of W, from the face inwards. That bears on whether it gathers at the face of a growing film of WSi2, or is buried in it. The face was cut from the crystal with a = 3.23, c = 7.86 Å, with Si outermost. Its outer atoms shift off their symmetric places, in patterns that lie within 0.02 eV a cell of one another.", "method": "Plane-wave PAW DFT in VASP 6.6.1, with its usual datasets at 450 eV. rev-vdW-DF2 made the structures, from the proposals of the learned potential PET-MAD. RPBE, BEEF-vdW and r²SCAN+rVV10 are single points on those, with all lengths scaled to each one's own lattice. The face is an ideal one, in a small cell with no other defect, and energies are electronic unless they say otherwise. The slab is W20Si48, 10.4 Å thick with its lowest 20 atoms held, in a cell of 0.83 nm² by 24 Å. Its k-mesh is 3×2 shifted for structures and 4×4 shifted for energies, which are extrapolated from a Gaussian smearing of 0.2 eV, and have a dipole correction. The slab's runs have no spin, and each state was tested for a magnet from one start in rev-vdW-DF2. Against rev-vdW-DF2's, lengths are +0.5% in RPBE, +0.0% in BEEF-vdW, -0.6% in r²SCAN+rVV10. The guest is counted from solid Ru, and the atom that it replaces from solid W, which needn't be in equilibrium with this compound.", "search": "One W atom was replaced in each of 3 of its planes. At each site, PET-MAD relaxed 32 starts up to 1.5 Å off the site, and DFT the lowest one or two that stayed within 2.4 Å of it and left the other atoms on theirs. Any structure in which whole planes of the film had slid was set aside, even if lower, since these values are for the unfaulted film. The guest may be lower between the atoms, on top of the face, or where a neighbour has filled the site, none of which is sought here, and nor is any barrier.", "known_errors": ["Our check against measurements, mostly quoted ones, had only lone atoms in pure metals, with no halogen and only two on a lattice site. It added the interstitials' zero-point energies. For the deepest H's energy against the enthalpy of solution in the bulk, in 14 cases (H), rev-vdW-DF2 was off by a mean 0.11 eV (24% of their mean size), and by 21% in the changes between them, which met our mark. The first figure is 42% in RPBE, 52% in BEEF-vdW and 23% in r²SCAN+rVV10. For the face's state against the deepest, beside the enthalpy of segregation, in 15 cases (C, S, Si and H), rev-vdW-DF2 was off by a mean 0.29 eV (23% of their mean size), and by 56% in the changes between them, which missed our mark. The first figure is 25% in RPBE, 25% in BEEF-vdW and 30% in r²SCAN+rVV10. Those on a lattice site were off by 0.70 eV (50%) and 0.75 eV (79%), against measurements that we had marked beforehand as weak.", "In random samples, the differences between a case's states and tops moved by a mean 0.01 eV (1% of their mean size) and at most 0.10 eV, in 174 cases, with two more k-points each way in rev-vdW-DF2. Lone atoms' formation energies then moved by a mean 0.01 eV (1% of their mean size) and at most 0.14 eV, in 171 cases. The Bader charges' grid wasn't tested.", "Our DFT code, a second code with its own datasets, differed on the energies between states and tops by a mean 0.02 eV (1% of their mean size) and at most 0.14 eV, in 122 cases, and in r²SCAN+rVV10 by a mean 0.02 eV (1% of their mean size) and at most 0.15 eV, in 122 cases. It didn't repeat the formation energies.", "On lattice sites, a larger slab moved those differences in rev-vdW-DF2 by a mean 0.11 eV (13% of their mean size) and at most 0.53 eV, in 18 cases, and the formation energies by a mean 0.09 eV (5% of their mean size) and at most 0.59 eV, in 20 cases.", "Between the atoms, a larger slab moved those differences in rev-vdW-DF2 by a mean 0.08 eV (4% of their mean size) and at most 0.37 eV, in 9 cases, and the formation energies by a mean 0.05 eV (4% of their mean size) and at most 0.20 eV, in 9 cases.", "With three times the starts, on the same potential, 1 of 119 states and 1 of 15 tops were new or over 0.05 eV lower."], "sites": [{"site_under_the_outermost_atoms_Å": 1.2, "the_guest_lies": "in the site", "formation_energy_eV": {"rev-vdW-DF2": -0.75, "RPBE": -0.76, "BEEF-vdW": -0.79, "r²SCAN+rVV10": -0.79, "range": "0.04 eV, 5% of their mean size", "signs": "agree"}, "energy_over_that_at_5.1_Å_eV": {"rev-vdW-DF2": -0.41, "RPBE": -0.38, "BEEF-vdW": -0.4, "r²SCAN+rVV10": -0.39, "range": "0.03 eV, 8% of their mean size", "signs": "agree"}, "in_rev-vdW-DF2": {"move_off_the_site_Å": 0.16, "height_over_the_clean_face's_outermost_atoms_Å": -1.36, "nearest_neighbours_Å": {"Si": [2.46, 2.55, 2.56, 2.58, 2.58, 2.58, 2.61, 2.62, 2.7]}, "bader_charge_e": -0.76, "largest_move_of_a_film_atom_Å": 0.12, "it_and_its_neighbours_Å": "Ru 0.00 0.00 -1.36; Si 0.00 0.00 -3.82; Si 0.00 2.28 -2.49; Si 0.00 -2.28 -2.52; Si 2.28 1.16 -1.65; Si -2.28 1.16 -1.65; Si -0.04 2.12 0.10; Si 2.21 -1.11 -0.51; Si -2.21 -1.11 -0.52; Si -0.01 -2.30 0.05"}}, {"site_under_the_outermost_atoms_Å": 3.1, "the_guest_lies": "in the site", "formation_energy_eV": {"rev-vdW-DF2": -0.5, "RPBE": -0.55, "BEEF-vdW": -0.55, "r²SCAN+rVV10": -0.58, "range": "0.08 eV, 15% of their mean size", "signs": "agree"}, "energy_over_that_at_5.1_Å_eV": {"rev-vdW-DF2": -0.16, "RPBE": -0.17, "BEEF-vdW": -0.17, "r²SCAN+rVV10": -0.18, "range": "0.02 eV, 12% of their mean size", "signs": "agree"}, "in_rev-vdW-DF2": {"move_off_the_site_Å": 0.07, "height_over_the_clean_face's_outermost_atoms_Å": -3.2, "nearest_neighbours_Å": {"Si": [2.54, 2.56, 2.58, 2.6, 2.63, 2.63, 2.65, 2.66, 2.81, 2.93]}, "bader_charge_e": -0.65, "largest_move_of_a_film_atom_Å": 0.18, "it_and_its_neighbours_Å": "Ru 0.00 0.00 -3.20; Si 0.00 -2.24 -4.40; Si -0.03 0.02 -0.64; Si 0.00 0.01 -5.78; Si 0.00 2.30 -4.41; Si 2.29 1.15 -3.79; Si -2.29 1.15 -3.78; Si -2.29 -1.15 -2.51; Si 2.29 -1.15 -2.51; Si -0.01 -2.27 -1.54; Si 0.00 2.40 -1.52"}}, {"site_under_the_outermost_atoms_Å": 5.1, "the_guest_lies": "in the site", "formation_energy_eV": {"rev-vdW-DF2": -0.34, "RPBE": -0.38, "BEEF-vdW": -0.38, "r²SCAN+rVV10": -0.4, "range": "0.06 eV, 16% of their mean size", "signs": "agree"}, "in_rev-vdW-DF2": {"move_off_the_site_Å": 0.01, "height_over_the_clean_face's_outermost_atoms_Å": -5.11, "nearest_neighbours_Å": {"Si": [2.62, 2.62, 2.64, 2.64, 2.64, 2.65, 2.66, 2.66, 2.66, 2.66], "W": [3.17, 3.17, 3.18, 3.18]}, "bader_charge_e": -0.61, "largest_move_of_a_film_atom_Å": 0.12, "it_and_its_neighbours_Å": "Ru 0.00 0.00 -5.11; Si 0.00 -0.03 -2.49; Si 0.00 -0.01 -7.73; Si -2.29 1.13 -5.77; Si 0.00 2.27 -3.76; Si 2.30 1.12 -5.77; Si 0.00 2.28 -6.46; Si -2.29 -1.14 -4.39; Si 0.00 -2.29 -6.46; Si 0.00 -2.29 -3.77; Si 2.30 -1.14 -4.39; W -2.26 -1.13 -7.03; W -2.26 1.10 -3.17; W 2.26 -1.13 -7.03; W 2.26 1.10 -3.17"}}], "run_times": ["a search with the learned potential PET-MAD, 4 runs (68 atoms): 48 to 108 s each on 16 vCPUs (AMD EPYC, Intel Xeon).", "rev-vdW-DF2 single point on a slab in our DFT code, 4 runs (68 atoms): 18 to 49 s each on 16 vCPUs (AMD EPYC, Intel Xeon).", "r²SCAN+rVV10 single point on a slab in our DFT code, 4 runs (68 atoms): 88 to 155 s each on 16 vCPUs (AMD EPYC, Intel Xeon)."]}